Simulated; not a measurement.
{"formula": "BaS3", "space_group": "P2_12_12", "property": "spin–orbit splittings at the band edges", "method": {"name": "r²SCAN with spin–orbit coupling", "program": "dft", "known_error": "In our tests on 11 semiconductors with no atom heavier than tellurium, r²SCAN's split-off energies were typically 5% under the measured ones (in Carrier and Wei, arXiv:cond-mat/0403409), while its gaps are usually too narrow, and its spin splittings have had only one test against measurement (Sakano et al., arXiv:1205.3005)."}, "notes": ["The bands, and so the gap, were made self-consistent with spin–orbit coupling, with no atom moved.", "Coordinates of k are in the reciprocal axes of the conventional cell.", "The remaining notes are on the crystal's structure and ground state.", "A real form can lie above another if it is made at high pressure or temperature. DFT can also misrank two forms, as r²SCAN puts rutile above anatase, and hcp Co above bcc.", "The gap in r²SCAN+rVV10 is typically 20 to 30% too narrow, by our tests."], "values": {"r²SCAN_gap_without_the_coupling_eV": 1.27, "r²SCAN_gap_with_the_coupling_eV": 1.27, "valence_top_at": "near k = (0.42, 0, 0.5)", "conduction_bottom_at": "zone-boundary point k = (0, 0, 0.5)", "valence_spin_splitting_meV": 5, "valence_spin_splitting_coefficient_α_eV_Å": 0.15, "conduction_spin_splitting_meV": 0, "conduction_spin_splitting_coefficient_α_eV_Å": "under 0.05"}, "measured": ["Measured on BaS3 (P-421m): band gap 2.51 eV (nanostructure, diffuse reflectance)."], "structure": {"cell": {"a": 8.424, "b": 9.987, "c": 5.043}, "sites": [["Ba", "2a", 0, 0, 0.0142], ["Ba", "2b", 0, 0.5, 0.9727], ["S", "4c", 0.1861, 0.2092, 0.5925], ["S", "4c", 0.2447, 0.0076, 0.5308], ["S", "4c", 0.2499, 0.2491, 0.9857]], "relaxed_in": "r²SCAN+rVV10", "starting_structure": "a calculated one from the Materials Project"}, "ground_state": {"method": "r²SCAN+rVV10", "program": "dft", "energy_above_hull_meV_per_atom": 59, "magnetic_order": "none"}, "notes_on_the_results": {"notes": ["Without the coupling, neither edge is a threefold level that lies clear of the other bands, so no split-off energy is given.", "Spins at the valence edge: the band's two branches lie 4.9 meV apart. The edge lies 0.062 Å⁻¹ from the zone-boundary point k = (0.5, 0, 0.5), where time reversal makes them meet, and 4.2 meV higher than the band there. Near that point they part by 2αk, with a linear coefficient α of 0.15 eV Å along [1 0 0] and next to nothing across it. The spins keep mostly to one axis, along [1 0 0]. Their component along it makes up 100% of their squared length, with each direction of k weighted by its splitting squared. By the same measure, Rashba's pattern makes up 0%.", "Spins at the conduction edge: the band's two branches lie within 1 meV of each other. Near the zone-boundary point k = (0, 0, 0.5) they have no splitting that is linear in k, or one with a coefficient under 0.05 eV Å.", "The remaining notes are on the crystal's structure and ground state.", "The crystal lies 59 meV per atom above another structure of this formula, one from the Materials Project in space group P-42_1m."]}, "run_times": {"this_property": ["r²SCAN single point, 2 runs (16 atoms): 26 s (24 k-points) and 27 s (96 k-points) on 4 vCPUs (Intel Xeon).", "r²SCAN single point with band energies (16 atoms, 24 k-points, bands at 54 k-points): 11 s on 16 vCPUs (AMD EPYC).", "r²SCAN single point with band energies, 2 runs (16 atoms, 24 k-points): 19 s (bands at 22 k-points) and 20 s (bands at 21 k-points) on 4 vCPUs (AMD EPYC).", "r²SCAN+SOC single point with band energies (16 atoms, 24 k-points, with a search for the band edges over many further k-points): 97 s on 16 vCPUs (AMD EPYC).", "Together these used 35 vCPU-minutes."]}}